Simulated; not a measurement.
{"formula": "Na2C2O4", "space_group": "P2_1/c", "property": "electronic permittivity and Born charges", "method": {"name": "HSE06 perturbation theory, with the ions held, on the structure from r²SCAN", "program": "dft", "known_error": "In our tests of HSE06 on 19 crystals without moments, the electronic permittivity was typically 2% from the measured one, and at worst 35% too low."}, "notes": ["The indices and the reflectance, at normal incidence, hold well below the gap and above the vibrations, and the polarisability is by Clausius and Mossotti's relation. A single permittivity is a mean over directions, and the single index and the reflectance follow from the mean electronic permittivity. The principal indices are listed lowest first, and the birefringence is their spread.", "Tensors have x along a and y in the plane of a and b, and a Born tensor is that of the atom at its site's listed position, with a row for each direction of the field. An element's sites are numbered in the structure's order.", "The structure's stability wasn't tested in HSE06.", "The remaining notes are on the crystal's structure and ground state.", "The gap in r²SCAN is typically 20 to 30% too narrow, by our tests."], "caution": "The crystal's structure or ground state is in some doubt; see the notes after the results.", "values": {"electronic_permittivity": 2.23, "refractive_index": 1.49, "principal_refractive_indices": [1.399, 1.509, 1.569], "birefringence": 0.17, "reflectance_below_the_gap": 0.039, "electronic_polarisability_Å3_per_formula_unit": 6.47, "electronic_permittivity_tensor": [[2.01, 0, 0.12], [0, 2.46, 0], [0.12, 0, 2.22]], "born_charges_e": [{"site": "Na", "mean": 1.13, "tensor": [[1.04, 0.02, 0], [0, 1.24, 0.03], [0, -0.12, 1.09]]}, {"site": "C", "mean": 1.44, "tensor": [[0.69, -0.34, 0.29], [-0.34, 2.32, 0.46], [0.27, 0.47, 1.31]]}, {"site": "O1", "mean": -1.3, "tensor": [[-0.92, -0.33, -0.14], [-0.43, -2.06, -0.26], [-0.05, 0.11, -0.92]]}, {"site": "O2", "mean": -1.26, "tensor": [[-0.81, -0.03, -0.15], [0.09, -1.5, 0.73], [-0.22, 0.41, -1.49]]}]}, "measured": ["Measured: refractive index 1.524 (at 589 nm, middle principal value).", "Measured: refractive index 1.415 (at 589 nm, least principal value).", "Measured: refractive index 1.592 (at 589 nm, greatest principal value)."], "structure": {"cell": {"a": 3.435, "b": 5.245, "c": 10.347, "beta": 92.44}, "sites": [["Na", "4e", 0.2005, 0.0565, 0.1439], ["C", "4e", 0.3851, 0.0429, 0.4361], ["O", "4e", 0.2752, 0.2292, 0.9301], ["O", "4e", 0.3276, 0.6224, 0.8496]], "relaxed_in": "r²SCAN", "starting_structure": "a measured one from the Crystallography Open Database"}, "ground_state": {"method": "r²SCAN", "program": "dft", "energy_above_hull_meV_per_atom": 22, "magnetic_order": "none"}, "notes_on_the_results": {"notes": ["The remaining notes are on the crystal's structure and ground state.", "Learned potentials relaxed some other structures of this formula and put them higher, and DFT didn't calculate them, so one may still be lower."]}, "run_times": {"this_property": ["HSE06 single point (16 atoms, 12 k-points): 8 s on 16 vCPUs (AMD EPYC).", "HSE06 DFPT permittivity and Born charges with their ground state (16 atoms, 12 k-points, further k-points of its own for the field's response): 31 s on 16 vCPUs (AMD EPYC).", "Together these used 10 vCPU-minutes."]}}